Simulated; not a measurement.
{"step": "NH2* + O* → NH* + OH*", "face": "tetragonal MoSi₂(110)", "about": "Part of a network of reactions for the thermal atomic layer deposition of MoSi2 on itself. The slab was cut from the crystal at rev-vdW-DF2's lattice (a = 3.215, c = 7.867 Å), and is 6.8 Å thick, with its lowest 50% of atoms held and Mo and Si outermost. In rev-vdW-DF2 its surface energy is 8% above that of the lowest face that was tried, (112), at chemical potentials midway between those of the film's equilibria with its two neighbouring solids. In rev-vdW-DF2's tests of this slab with Cl, CO and an adatom, a finer k-mesh than the energies' moved an energy of adsorption by up to 0.005 eV (0.2%), a wider cell (where the site was the same) by 0.007 eV (0.3%), and more held layers by 0.04 eV (2.1%), where the percentages are of those energies' mean size. The film is taken to be this form of the crystal, though it may grow in another, or be amorphous.", "method": "Plane-wave PAW DFT in our DFT code. rev-vdW-DF2 made the structures and vibrations, from starts that learned potentials proposed, and r²SCAN+rVV10, optB88-vdW and RPBE are single points on those structures. optB88-vdW is close kin to rev-vdW-DF2, so their agreement shows little, and RPBE has no dispersion, so it binds large fragments too weakly. A star marks what is adsorbed. Each fragment is alone in its cell on a clean face, where a film that grows is crowded and rough. Energies are electronic, with no zero-point energy unless they say so. The slab is Mo28Si56, with its lowest 42 atoms held, in a cell of 1.25 nm² by 22.5 Å, with a dipole correction. Its k-mesh is 2×2 shifted for structures and 3×3 for energies, which are extrapolated from a Gaussian smearing of 0.2 eV. Each energy had a search for lower electronic states. rev-vdW-DF2's also tested for a magnet, and the other methods have spin only where it found one. Wavenumbers are with the slab held still, so by the reduced mass the stretch of a bond to one of its atoms is too low, by up to about half where that atom is much the lighter. Reactants and products are each at their lowest found, and apart, from runs that aren't among those timed here. Atoms count as bonded within 1.22 times the sum of their covalent radii plus 0.1 Å, and hollows of different stacking aren't told apart.", "search": "The learned potential PET-MAD began 18 scans and 40 guesses with the bonds half made, and refined the lowest, which it also tried at 24 other places. Another learned potential climbed from 32 copies of the lowest tops. DFT tried 3 of the lowest paths, and a lower one may exist. Moves between sites and conformers are taken to be faster than the step. One calculator jumped between all these structures, which is the likely cause of any warning on its trajectory's energy.", "known_errors": ["Against 15 barriers of small molecules on Ru, Rh, Ir and NiAl, derived from measurements (three are those of functionals that match molecular beams, one of them RPBE), the mean absolute error was 0.41 eV (46% of the mean size) in rev-vdW-DF2, 0.50 (55%) in r²SCAN+rVV10, 0.35 (39%) in optB88-vdW and 0.16 (18%) in RPBE. On average rev-vdW-DF2 put the 7 from the gas 0.56 eV (77%) too low, the 5 splittings on the surface 0.29 eV (31%) too low and the 3 recombinations 0.28 eV (22%) too high. In rev-vdW-DF2, 29 differences between them of over 0.2 eV (0.87 on average) were 58% off, and 86% had the right sign. So rev-vdW-DF2 missed our pass mark (0.2 eV and 25%, with differences under 50% off and 85% right in sign). RPBE met it. Trends between faces are barely tested. No measured case had a halogen, a precursor or a large ligand, or was on Mo or a silicide.", "A random 162 steps were searched again on PET-MAD alone, about three times as hard and from another seed. In rev-vdW-DF2 its top was over 0.1 eV lower (about 14% of a typical barrier) in 24, and that much higher in 11. Only 10 of the lower ones were converged saddles that lead to the products, and those were at most 0.5 eV lower.", "As a test of the program alone, VASP made r²SCAN+rVV10 single points on the same structures for 1099 steps of smaller fragments without spin. Its barriers differed from our DFT code's by a mean 0.004 eV (0.6% of their mean size), and by at most 0.03."], "outcome": "The top is a saddle that was converged on DFT's forces, with a negative curvature along its mode. DFT relaxations from its two sides gave the structures before and after it. Those could stop at 0.05 eV/Å, so either may be a shelf and no true minimum.", "top_above_the_reactants_eV": {"rev-vdW-DF2": 1.0, "r²SCAN+rVV10": 1.01, "optB88-vdW": 1.03, "RPBE": 1.08, "range": "0.08 eV, 8% of their mean size (0.03 eV without RPBE)"}, "reaction_energy_eV": {"rev-vdW-DF2": 0.15, "r²SCAN+rVV10": 0.07, "optB88-vdW": 0.17, "RPBE": 0.16, "range": "0.10 eV, 73% of their mean size (0.10 eV without RPBE)", "signs": "agree"}, "rates": {"about": "By transition-state theory, at kT/h over the highest in free energy of the top and the two sides, with no tunnelling, diffusion or count of equivalent paths. Where two fragments meet, a constant is per site, and is to be multiplied by both coverages. The adsorbate's atoms vibrate harmonically on a rigid slab, with imaginary modes and those under 50 cm⁻¹ raised to that, which understates the entropy of what is loosely bound.", "°C": [200, 300, 400], "forward": {"rev-vdW-DF2_zero_point_change_to_the_top_eV": -0.06, "rev-vdW-DF2_prefactor_over_the_top_at_300_°C_per_s": "6.6e+12", "log10_rate_constant_per_s": {"rev-vdW-DF2": [2.7, 4.5, 5.8], "r²SCAN+rVV10": [2.6, 4.4, 5.7], "optB88-vdW": [2.4, 4.2, 5.6], "RPBE": [1.9, 3.8, 5.2], "range": [0.8, 0.7, 0.6], "range_without_RPBE": [0.3, 0.3, 0.2]}}, "backward": {"rev-vdW-DF2_zero_point_change_to_the_top_eV": -0.03, "rev-vdW-DF2_prefactor_over_the_top_at_300_°C_per_s": "3.6e+12", "log10_rate_constant_per_s": {"rev-vdW-DF2": [3.7, 5.2, 6.4], "r²SCAN+rVV10": [2.8, 4.6, 5.8], "optB88-vdW": [3.7, 5.2, 6.3], "RPBE": [3.0, 4.7, 5.9], "range": [0.9, 0.6, 0.6], "range_without_RPBE": [0.9, 0.6, 0.6]}}}, "in_rev-vdW-DF2": {"apart": {"NH2*": "N to 1 Mo and 1 Si", "O*": "O to 1 Mo and 2 Si", "NH*": "N to 2 Mo and 2 Si", "OH*": "O to 1 Mo and 1 Si"}, "along_the_path": {"before": {"eV_against_the_top_on_the_structures_mesh": -0.84, "parting_N1–H2_Å": 1.03, "forming_H2–O4_Å": 1.92, "bonded": "N to 1 Mo and 1 Si; O to 1 Mo and 1 Si"}, "top": {"eV_against_the_top_on_the_structures_mesh": 0.0, "parting_N1–H2_Å": 2.13, "forming_H2–O4_Å": 0.98, "bonded": "N to 1 Mo and 2 Si; O to 1 Mo and 1 Si"}, "after": {"eV_against_the_top_on_the_structures_mesh": -0.28, "parting_N1–H2_Å": 2.99, "forming_H2–O4_Å": 0.98, "bonded": "N to 2 Mo and 2 Si; O to 1 Mo and 1 Si"}}, "at_the_top": {"bonds_to_the_slab_Å": {"N1–Si(s)": [1.82, 2.18], "N1–Mo(s)": [2.1], "O4–Si(s)": [1.79], "O4–Mo(s)": [2.33]}, "own_bonds_Å": {"N1–H3": 1.03, "H2–O4": 0.98}, "bader_charge_e": -2.05, "bader_charges_e": {"N1": -1.65, "H2": 0.56, "H3": 0.38, "O4": -1.34}, "work_function_eV": {"clean": 4.45, "with_it": 4.19}, "d_band_centre_of_the_bonded_atoms_when_clean_eV": -0.11, "largest_move_of_a_slab_atom_Å": 0.3, "wavenumbers_cm-1": "173i 241 253 419 476 487 516 697 815 844 3369 3497", "structure_Å": "N1 0.00 0.00 1.15; H2 1.08 -1.64 1.99; H3 -0.39 0.12 2.09; O4 1.63 -2.29 1.51; Si(s) -1.32 1.35 0.05; Si(s) -0.56 -1.27 -0.02; Mo(s) 1.43 0.95 -0.06; Si(s) 2.36 -1.56 0.05; Mo(s) 0.53 -3.62 -0.05"}}, "run_times": ["a search for a fragment's poses with the learned potential PET-MAD (87 atoms): 108 s on 16 vCPUs (AMD EPYC).", "a search for a step's saddles with the learned potential PET-MAD (88 atoms): 1,757 s on 16 vCPUs (AMD EPYC).", "rev-vdW-DF2 search for a saddle and its ends in our DFT code, with the learned potential PET-MAD choosing the steps, 2 runs (88 atoms): 315 to 2,650 s each on 16 vCPUs (AMD EPYC, Intel Xeon).", "rev-vdW-DF2 relaxation of a slab in our DFT code (84 atoms): 23 s on 16 vCPUs (AMD EPYC).", "rev-vdW-DF2 single point on a slab in our DFT code, with a search for lower electronic states, 3 runs (84 to 88 atoms): 35 to 324 s each on 16 vCPUs (AMD EPYC, Intel Xeon).", "r²SCAN+rVV10 single point on a slab in our DFT code, with a search for lower electronic states, 2 runs (84 to 88 atoms): 251 to 261 s each on 16 vCPUs (Intel Xeon).", "optB88-vdW single point on a slab in our DFT code, with a search for lower electronic states, 2 runs (84 to 88 atoms): 63 to 86 s each on 16 vCPUs (Intel Xeon).", "RPBE single point on a slab in our DFT code, with a search for lower electronic states, 2 runs (84 to 88 atoms): 29 to 101 s each on 16 vCPUs (AMD EPYC, Intel Xeon).", "searches for saddles and their ends with a learned potential, and not DFT (88 atoms): 18 s on one shared H100.", "rev-vdW-DF2 force constants of an adsorbate by finite differences in our DFT code (88 atoms): 416 s on 16 vCPUs (AMD EPYC)."]}